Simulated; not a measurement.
{"formula": "Mg2In2Se5", "space_group": "P-3m1", "property": "point defect", "of": {"defect": "V on Mg's site"}, "method": {"name": "r²SCAN+rVV10 supercell at one k-point, searched from several starting structures in PBEsol, corrected for its size, and set against HSE06's band edges", "program": "VASP 6.6.1, with our DFT code for the band edges and the permittivity, and pydefect 0.10.1 for the correction", "known_error": "Twenty-nine levels of Ti to Cu, nearly all in tetrahedral semiconductors, were 0.2 eV from measured ones on average, but both in gaps of over 3.5 eV were 0.8 too high; formation energies were 0.5 eV off for Schottky and Frenkel pairs, nearly all in halides, and a like calculation of neutral oxygen vacancies was 0.8 eV off."}, "notes": ["Charges from +3 to −1 were calculated, in a supercell of 63 atoms whose images lie 10.6 Å apart. There, at one mean-value k-point, away from Γ, VASP relaxed 28 defect structures with PBEsol, and then, with r²SCAN+rVV10, the best at each charge that the defect held. A relaxation stops, often at its first step in the second functional, once it is predicted to gain under 4 meV more in the first or 8 meV in the second, and that gain is counted. One that runs out of steps may have up to 50 meV left. The size correction (after Kumagai and Oba) uses a static permittivity of 9.0 to 13.5 by axis."], "caution": "Some of these results are doubtful; see the notes after them.", "values": {"host_band_gap_eV": 1.45, "stable_charges": [2, 1, 0], "transition_levels": [{"charges": "+2/+1", "above_valence_band_eV": 0.22, "below_conduction_band_eV": 1.22}, {"charges": "+1/0", "above_valence_band_eV": 1.02, "below_conduction_band_eV": 0.43}], "formation_energy_with_fermi_level_at_valence_band_top_eV": {"+3": -0.86, "+2": -1.02, "+1": -0.8, "0": 0.22}, "formation_energy_with_fermi_level_in_mid_gap_eV": -0.08, "growth_for_these_energies": {"favours_the_defect": "most", "chemical_potentials_from_elements_at_0_K_eV": {"V": -1.31, "Mg": -2.08}, "in_equilibrium_with": ["the phases into which the crystal would decompose, in its place", "solid MgSe from the Materials Project", "solid MgIn₂Se₄ from the Materials Project", "solid InSe from the Materials Project", "solid V₃Se₄ from the Materials Project"]}, "unpaired_electrons": {"+2": 1, "+1": 2, "0": 3}, "capture_of_a_carrier": {"charge_before": 0, "captures": "hole", "zero_phonon_line_eV": 1.02, "relaxation_energy_eV": 0.31, "mean_phonon_energy_meV": 26, "huang_rhys_factor": 11.9, "classical_barrier_to_nonradiative_capture_eV": 0.41, "emission_peak_if_radiative_eV": 0.71, "emission_width_at_300_K_eV": 0.31}}, "structure": {"cell": {"a": 4.021, "c": 16.431}, "sites": [["Mg", "2d", "1/3", "2/3", 0.0957], ["In", "2d", "1/3", "2/3", 0.6714], ["Se", "1a", 0, 0, 0], ["Se", "2d", "1/3", "2/3", 0.404], ["Se", "2d", "1/3", "2/3", 0.8233]], "relaxed_in": "r²SCAN+rVV10", "starting_structure": "a calculated one, made by putting other elements into a structure from the Materials Project or the Crystallography Open Database and relaxing it with the learned potential PET-OMat"}, "ground_state": {"method": "r²SCAN+rVV10", "program": "our DFT code", "energy_above_hull_meV_per_atom": 11, "magnetic_order": "none"}, "notes_on_the_results": {"notes": ["Aligned by the mean electrostatic potential, HSE06's valence-band top lies 0.27 eV below r²SCAN+rVV10's, and its conduction-band bottom 0.13 eV above r²SCAN+rVV10's, whose gap is 1.05 eV with the supercell's settings. Unless it is said below, a deep level stays put while those edges move, so its depth changes by that edge's shift.", "At a charge of +2, with one unpaired electron and 79% of the atoms' spin on one V, it has 6 Se at 2.38 to 2.77 Å, where Mg had 6 Se at 2.68 to 2.80 Å, and lies 0.3 Å off the site. At a charge of +1, with two unpaired electrons and 91% of the atoms' spin on one V, it has 6 Se at 2.58 to 2.67 Å, where Mg had 6 Se at 2.68 to 2.80 Å. At a charge of 0, with three unpaired electrons and 94% of the atoms' spin on one V, it has 6 Se at 2.60 to 2.75 Å, where Mg had 6 Se at 2.68 to 2.80 Å.", "These energies put the crystal 11 meV per atom above its competing phases of other formulas, which is within the functional's error, so it is taken as level with them, which narrows the chemical potentials' range or fixes them.", "At a charge of 0 the defect can capture a hole from the valence-band top, which frees 1.02 eV. The atoms then move, by 2.2 amu^½ Å in mass-weighted distance, and give 0.31 eV to phonons, so the emission peaks at 0.71 eV. Of that relaxation, 0.15 eV is the correction for the cell's size, mostly for the ions' polarisation beyond it. The motion and its forces are only those within the cell. By the forces that set off that motion, the phonons' mean energy is 26 meV, and so the Huang–Rhys factor is 12. That makes the band 0.21 eV wide at half its height in the cold, and 0.31 eV at 300 K. The two states' parabolas cross 0.41 eV up, which is the classical barrier to capture without light. Any error in HSE06's gap passes into these energies. Stiff modes rule the phonons' mean energy, so the Huang–Rhys factor is a lower bound. This isn't the light of a transition within V's own d or f shells, which wasn't calculated. In our tests in GaN, this method's emission peaks were 0.15 to 0.9 eV too low.", "Where V has a partly filled d or f shell, its levels are less sure, since r²SCAN misplaces such a shell. That near the valence-band top, and at so high a charge, (+2/+1) may not lie in the gap at all, given the error of the correction for the cell's size.", "With the Fermi level at the valence-band top, the formation energy is 4.34 eV at a charge of −1. By these runs that charge is never stable, and in a larger cell the defect may not keep it.", "With the Fermi level less than 0.80 eV above the valence-band top its energy is below zero, so it would form until it had pushed the Fermi level back.", "At a charge of +3, where it isn't stable, the last carriers may be the band's own, which only so small a cell holds near the defect. The level (+2/+1) lies inside r²SCAN's own valence band, and would leave the gap if it moved with that edge to HSE06's. Only the nearest neighbours are listed, so longer bonds may be left out.", "The remaining notes are on the crystal's structure and ground state.", "At its size, the gap in r²SCAN+rVV10 is typically 20 to 40% too narrow, by our tests, and can be under half the real one."]}, "run_times": {"this_property": ["Our DFT code, r²SCAN single point, 2 runs (9 atoms): 5 s (72 k-points) and 7 s (225 k-points) on 4 vCPUs.", "Our DFT code, r²SCAN single point with band energies, 2 runs (9 atoms, 72 k-points): 6 s (bands at 4 k-points) and 10 s (bands at 59 k-points) on 4 vCPUs.", "Our DFT code, HSE06 single point (9 atoms, 98 k-points): 62 s on 16 vCPUs (Intel Xeon).", "Our DFT code, r²SCAN single point with band energies (9 atoms, 98 k-points, bands at 4 k-points): 7 s on 4 vCPUs (Intel Xeon 6975P-C).", "Our DFT code, r²SCAN DFPT Γ-point phonons, permittivity and Born charges with their ground state (9 atoms, 144 k-points, 288-point k-mesh for the density and further k-points of its own for the field's response): 3.3 min on 4 vCPUs (AMD EPYC 9R45).", "pydefect, finite-size charge corrections, 33 runs: 2 to 4 s each on 4 vCPUs (Intel Xeon), summing to 73 s.", "Its runs, timed or not, include those on the perfect crystal, and any on an element, but not those behind its hull of competing phases."]}}